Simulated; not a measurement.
{"formula": "PdVF6", "space_group": "P-1", "property": "relaxed structure and formation energy", "method": {"name": "r²SCAN+U (U = 1 eV on V)", "program": "dft", "known_error": "On oxides and halides with a U in our tests, it missed measured formation enthalpies by 0.03 eV per atom and volumes by 1% on average. Its competing phases and elements may have used any of our builds. Put on one zero, their energies agreed within 0.13 meV per atom in nine of ten, but about one magnetic run in fifty ended in another state."}, "notes": ["The hull is built from a list of measured and predicted phases of these elements, in the same method. Most of those were relaxed by a learned potential and then loosely by DFT, which in a few left the potential's cell as it was.", "The energies of the metals with a U, and of O₂, F₂ and Cl₂, each have a shift that is fitted to measured formation enthalpies.", "In our tests on fluorides of Cr and Co, the method favoured the metal's higher valence by about 0.2 eV per metal atom, which bears on the energy above the hull.", "A label such as F1 counts that element's sites, in the structure's order.", "The formation energy is relative to fcc Pd (ferromagnetic in r²SCAN, unlike the real metal; the moments lower that metal by about 10 meV per Pd atom), V's fitted energy and F₂'s fitted energy.", "Its gap is called direct or indirect in the zone of the magnetic cell, which is twice as large as the crystal's primitive cell and folds its bands.", "r²SCAN+U can choose the wrong magnetic order, or give one to a crystal that really has none.", "With a U, an order of the d orbitals can distort a crystal far more than it really does."], "caution": "Some of these results are doubtful; see the notes after them.", "structure": {"cell": {"a": 5.038, "b": 5.049, "c": 5.471, "alpha": 90.14, "beta": 116.81, "gamma": 119.74}, "sites": [["Pd", "1a", 0, 0, 0], ["V", "1g", 0, 0.5, 0.5], ["F", "2i", 0.1359, 0.7163, 0.26], ["F", "2i", 0.1438, 0.8756, 0.722], ["F", "2i", 0.4507, 0.5904, 0.7324]], "relaxed_in": "r²SCAN+U (U = 1 eV on V)", "before_relaxation": {"source": "a calculated one from the Open Quantum Materials Database", "space_group": "R-3", "cell": {"a": 4.849, "c": 13.543}, "sites": [["Pd", "3a", 0, 0, 0], ["V", "3b", 0, 0, 0.5], ["F", "18f", 0.0097, 0.3766, 0.0888]]}}, "values": {"formation_energy_eV_per_atom": -2.422, "energy_above_hull_meV_per_atom": 0, "band_gap_eV": 1.19, "gap_is_direct": false, "least_direct_gap_eV": 1.37, "density_g_per_cm3": 4.37, "volume_Å3_per_atom": 12.89, "magnetic_order": "antiferromagnetic", "kind_of_order_is_decided_in_this_method": true, "net_moment_μB_per_formula_unit": 0.0, "dimensions_of_bonding": 3, "is_polar": false, "nearest_neighbours_Å": {"V–F": 1.83, "Pd–F": 2.16}, "neighbours": {"Pd": "6 F (4 at 2.16 and 2 at 2.18 Å) [PdF₆ octahedron]", "V": "6 F (2 at 1.83, 2 at 1.85 and 2 at 1.86 Å) [VF₆ octahedron]", "F1": "1 V at 1.86 Å and 1 Pd at 2.16 Å (V–F–Pd 136°)", "F2": "1 V at 1.85 Å and 1 Pd at 2.16 Å (V–F–Pd 136°)", "F3": "1 V at 1.83 Å and 1 Pd at 2.18 Å (V–F–Pd 140°)"}, "shortest_distances_of_other_pairs_Å": {"Pd–V": 3.72}, "lowest_mixture_of_other_formulas": [{"formula": "VF4", "space_group": "P2_1/c", "share_of_atoms": 0.625, "formation_energy_eV_per_atom": -2.985}, {"formula": "PdF2", "space_group": "Pa-3", "share_of_atoms": 0.375, "formation_energy_eV_per_atom": -1.426, "structure_is_from": "the Materials Project"}], "energy_above_that_mixture_meV_per_atom": -22}, "notes_on_the_results": {"notes": ["DFT reaches this structure both by itself and after a learned potential has taken the relaxation's first steps. No distortion of lower symmetry was looked for, except any that an order of spins or orbitals brings, so the crystal may be unstable against one.", "The crystal's relaxation began in space group R-3 with 8 atoms in the primitive cell, and didn't keep that symmetry.", "Through its 6 F, Pd shares corners with 6 V. Through its 6 F, V shares corners with 6 Pd.", "The PdF₂ in the mixture lies 2 meV per atom below its usual form, which is in space group P4_2/mnm (COD 2310524).", "No other structure of this formula was found to lie lower.", "Against the structure on which the magnetic orders were first compared, the lowest one's relaxation strains the crystal by up to 1.7% and shifts atoms by up to 0.08 Å.", "Occupations of the d shells' natural orbitals, out of 1 for each spin, with U = 1 eV on V: V, majority 0.96, 0.30, 0.27, 0.20 × 2 and minority 0.27, 0.26, 0.17, 0.16, 0.13.", "The electrons with a U may settle in several states, and this is the lowest that a search found in this cell. The orbitals with a U have less symmetry than the starting structure, and the atoms were free to follow.", "The crystal has moments on Pd, which has no U, and in our tests on such compounds the gap in r²SCAN+U was typically a third of HSE06's."]}, "run_times": {"relaxation_and_ground_state": ["The learned potential PET-OMat, first guess at the structure, which DFT may not use (8 atoms): 9 s on 4 vCPUs (Intel Xeon).", "r²SCAN+U single point, 3 runs (8 atoms, spin-polarised): from 6 s (98 k-points) to 91 s (80 k-points) on 4 vCPUs (AMD EPYC), summing to 1.8 min.", "r²SCAN+U search for the lowest filling of the orbitals, 5 runs (spin-polarised, light settings): from 10 s (16 atoms, 12 k-points) to 70 s (8 atoms, 3×3×3 k-mesh) on 4 vCPUs (AMD EPYC), summing to 4.4 min.", "r²SCAN+U single point, 10 runs: from 6 s (8 atoms, 210 k-points, light settings) to 22 s (8 atoms, 98 k-points, spin-polarised) on 4 vCPUs (AMD EPYC), summing to 2.2 min.", "r²SCAN+U single point, 27 runs (spin-polarised): from 7 s (8 atoms, 210 k-points, light settings) to 27 s (16 atoms, 192 k-points) on 16 vCPUs, summing to 6.0 min.", "r²SCAN+U relaxation, 10 runs (spin-polarised): from 14 s (8 atoms, 80 k-points, 6 steps) to 1.8 min (16 atoms, 192 k-points, 16 steps) on 16 vCPUs, summing to 5.7 min.", "r²SCAN+U relaxation (8 atoms, 100 k-points, spin-polarised, 7 steps): 27 s on 4 vCPUs (AMD EPYC).", "r²SCAN+U single point with band energies, 2 runs (16 atoms, 192 k-points, spin-polarised): 21 s (bands at 29 k-points) and 22 s (bands at 134 k-points) on 16 vCPUs (AMD EPYC).", "Together these used 3.9 vCPU-hours."]}}